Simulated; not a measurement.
{"formula": "Mn6RuRh", "space_group": "P4/mmm", "property": "plasma frequency and Fermi velocity", "method": {"name": "r²SCAN", "program": "The DFT code and BoltzTraP2 26.3.1", "known_error": "In our tests on 28 metals, its plasma frequencies missed the measured ones by 13% in the median and were mostly too high, most of all in the magnets Fe and FeSn, at 1.7 and 2.6 times the measured."}, "notes": ["BoltzTraP2 interpolated the bands from 1155 irreducible k-points. The sums over the Fermi surface are at 300 K, without spin–orbit coupling. The plasma frequency is Drude's, unscreened. All electrons are taken to have one mean free path λ, which isn't calculated. Correlations that make electrons heavier are left out.", "These are the figures of the magnetic order that is given, and can change much with that order.", "The remaining notes are on the crystal's structure and ground state.", "r²SCAN can give a metal moments that are too large, or that the real one lacks, and can choose the wrong order.", "r²SCAN's large moments on Mn made several metals' volumes over 5% too large in our tests."], "structure": {"cell": {"a": 5.616, "c": 3.549}, "sites": [["Mn", "2e", 0, 0.5, 0.5], ["Mn", "4j", 0.2499, 0.2499, 0], ["Ru", "1b", 0, 0, 0.5], ["Rh", "1d", 0.5, 0.5, 0.5]], "relaxed_in": "r²SCAN", "starting_structure": "a calculated one from the Alexandria database"}, "values": {"plasma_frequency_eV": 3.83, "rms_fermi_velocity_1e5_m_per_s": 4.21, "resistivity_times_mean_free_path_1e-16_ohm_m2": 15.2, "lowest_plasma_frequency_eV": 3.1, "highest_plasma_frequency_eV": 4.99, "resistivity_times_mean_free_path_along_best_axis_1e-16_ohm_m2": 9.3, "resistivity_times_mean_free_path_along_worst_axis_1e-16_ohm_m2": 22.1, "spin_polarisation_of_current_percent": -6}, "ground_state": {"method": "r²SCAN", "program": "dft", "energy_above_hull_meV_per_atom": 6, "magnetic_order": "ferrimagnetic"}, "notes_on_the_results": {"notes": ["The plasma frequency is 3.10 eV in the ab plane and 4.99 along c, with a root mean square of 3.83.", "The resistivity times λ is 22.1 × 10⁻¹⁶ Ω m² in the ab plane and 9.30 along c, with a harmonic mean of 15.2.", "The mean plasma frequency is 2.63 eV for the majority spin and 2.79 eV for the minority spin, which add in squares. In these sums the two spins have 0.19 and 0.25 states per eV and atom, with root-mean-square velocities of 4.36 and 4.09 × 10⁵ m/s. With one relaxation time, the current's spin polarisation is 6%, in favour of the minority spin."]}, "run_times": {"this_property": ["r²SCAN single point with band energies, 9 runs (8 atoms, 784 k-points, spin-polarised): from 12 s (bands at 80 k-points) to 23 s (bands at 320 k-points) on 16 vCPUs (AMD EPYC), summing to 2.6 min.", "BoltzTraP2, band interpolation and Boltzmann transport, 4 runs (8 atoms, 13 bands): from 5 s (80 irreducible k-points) to 12 s (1,155 irreducible k-points) on 4 vCPUs (AMD EPYC), summing to 29 s.", "Together these used 44 vCPU-minutes."]}}